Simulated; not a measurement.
{"formula": "CuSn2S4", "space_group": "Fd-3m", "property": "relaxed structure and formation energy", "method": {"name": "r²SCAN", "program": "dft", "known_error": "On compounds other than oxides and halides in our tests, it missed measured formation enthalpies by 0.06 eV per atom and volumes by 1.6% on average. Its competing phases and elements may have used any of our builds. Put on one zero, their energies agreed within 0.13 meV per atom in nine of ten, but about one magnetic run in fifty ended in another state."}, "notes": ["A learned potential took the relaxation's first steps, and DFT finished it. No distortion of lower symmetry was looked for, except any that an order of spins or orbitals brings, so the crystal may be unstable against one.", "The values with spin–orbit coupling rest on a further run, with no atom moved. All the others leave it out.", "The hull is built from a list of measured and predicted phases of these elements, in the same method. Most of those were relaxed by a learned potential and then loosely by DFT, which in a few left the potential's cell as it was.", "In our tests the cohesive energies of 22 transition metals missed by 0.4 eV per atom on average, and a compound carries its elements' errors in proportion.", "The states at the Fermi level are averaged over about 0.1 eV.", "The formation energy is relative to fcc Cu, grey Sn and orthorhombic S₈.", "Our list of phases has no other structure of this formula, so none was compared."], "structure": {"origin_choice": 2, "cell": {"a": 10.589}, "sites": [["Cu", "8a", 0.125, 0.125, 0.125], ["Sn", "16d", 0.5, 0.5, 0.5], ["S", "32e", 0.2503, 0.2503, 0.2503]], "relaxed_in": "r²SCAN", "before_relaxation": {"source": "a calculated one from the Alexandria database", "space_group": "Fd-3m", "origin_choice": 2, "cell": {"a": 10.691}, "sites": [["Cu", "8a", 0.125, 0.125, 0.125], ["Sn", "16d", 0.5, 0.5, 0.5], ["S", "32e", 0.2501, 0.2501, 0.2501]]}}, "values": {"formation_energy_eV_per_atom": -0.424, "energy_above_hull_meV_per_atom": 46, "cohesive_energy_eV_per_atom": 3.6, "band_gap_eV": 0.0, "states_at_fermi_level_per_eV_per_atom": 0.41, "unenhanced_sommerfeld_coefficient_mJ_per_K2_per_mol_of_atoms": 0.97, "density_g_per_cm3": 4.8, "volume_Å3_per_atom": 21.2, "magnetic_order": "none", "formation_energy_with_spin_orbit_eV_per_atom": -0.419, "band_gap_with_spin_orbit_eV": 0.0, "states_at_fermi_level_with_spin_orbit_per_eV_per_atom": 0.41, "dimensions_of_bonding": 3, "is_polar": false, "nearest_neighbours_Å": {"Cu–S": 2.3, "Sn–S": 2.64}, "neighbours": {"Cu": "4 S at 2.30 Å [CuS₄ tetrahedron]", "Sn": "6 S at 2.64 Å [SnS₆ octahedron]", "S": "1 Cu at 2.30 Å and 3 Sn at 2.64 Å"}, "shortest_distances_of_other_pairs_Å": {"Sn–Sn": 3.74}, "lowest_mixture_of_other_formulas": [{"formula": "Sn2S3", "space_group": "Pnma", "share_of_atoms": 0.476, "formation_energy_eV_per_atom": -0.491, "structure_is_from": "the Materials Project"}, {"formula": "Cu3SnS4", "space_group": "I-42m", "share_of_atoms": 0.381, "formation_energy_eV_per_atom": -0.435, "structure_is_from": "Alexandria"}, {"formula": "SnS2", "space_group": "P-3m1", "share_of_atoms": 0.143, "formation_energy_eV_per_atom": -0.492, "structure_is_from": "the Materials Project"}], "energy_above_that_mixture_meV_per_atom": 46}, "notes_on_the_results": {"notes": ["Through its 4 S, Cu shares corners with 12 Sn. Through its 6 S, Sn shares edges with 6 Sn, and corners with 6 Cu.", "No lower state came from starting with parallel or opposed spins."]}, "run_times": {"relaxation_and_ground_state": ["The learned potential PET-MAD, first guess at the structure, which DFT may not use (14 atoms): 13 s on 4 vCPUs (AMD EPYC).", "r²SCAN single point, 7 runs (14 atoms): from 7 s (128 k-points, light settings) to 16 s (7×7×7 k-mesh) on 4 vCPUs (AMD EPYC), summing to 73 s.", "r²SCAN single point, 3 runs (spin-polarised, light settings): from 8 s (14 atoms, 5×5×5 k-mesh) to 24 s (28 atoms, 64 k-points) on 16 vCPUs (AMD EPYC), summing to 54 s.", "r²SCAN relaxation (14 atoms, 5×5×5 k-mesh, 5 steps): 16 s on 4 vCPUs (AMD EPYC).", "r²SCAN single point with band energies (14 atoms, 6×6×6 k-mesh, bands at 47 k-points): 7 s on 16 vCPUs (AMD EPYC).", "r²SCAN single point with density of states (14 atoms, 4×4×4 k-mesh, 8×8×8 k-mesh for the density of states): 13 s on 4 vCPUs (AMD EPYC).", "r²SCAN+SOC single point with density of states (14 atoms, 4×4×4 k-mesh, 8×8×8 k-mesh for the density of states): 15 s on 16 vCPUs (AMD EPYC).", "Together these used 28 vCPU-minutes."]}}